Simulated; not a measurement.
{"formula": "Ca2Sb2O7", "space_group": "Imma", "property": "point defect", "of": {"defect": "N on O's site", "site": ["O", "4e", 0, 0.25, 0.8472]}, "method": {"name": "HSE06 supercell at one k-point, with the atoms held where r²SCAN left them after a search in PBEsol, and corrected for its size", "program": "VASP 6.6.1, with our DFT code for the band gap and the permittivities, and pydefect 0.10.1 for the correction", "known_error": "Only two deep acceptors' levels were checked, which were 0.06 and 0.13 eV deeper than measured."}, "notes": ["Only the nearest neighbours are listed, so longer bonds may be left out.", "The remaining notes are on the crystal's structure and ground state.", "The gap in r²SCAN is typically 20 to 30% too narrow, by our tests."], "caution": "Some of these results are doubtful; see the notes after them.", "structure": {"cell": {"a": 7.314, "b": 10.228, "c": 7.479}, "sites": [["Ca", "4a", 0, 0, 0], ["Ca", "4c", 0.25, 0.25, 0.25], ["Sb", "4b", 0, 0, 0.5], ["Sb", "4d", 0.25, 0.25, 0.75], ["O", "4e", 0, 0.25, 0.8472], ["O", "8h", 0, 0.0938, 0.2713], ["O", "16j", 0.2086, 0.1182, 0.5634]], "relaxed_in": "r²SCAN", "starting_structure": "a calculated one from the Materials Project"}, "values": {"host_band_gap_eV": 3.78, "stable_charges": null, "transition_levels": [{"charges": "+3/+2", "above_valence_band_eV": 0.35, "below_conduction_band_eV": 3.43}, {"charges": "+2/0", "above_valence_band_eV": null, "below_conduction_band_eV": null}, {"charges": "0/-1", "above_valence_band_eV": 1.73, "below_conduction_band_eV": 2.05}]}, "ground_state": {"method": "r²SCAN", "program": "our DFT code", "energy_above_hull_meV_per_atom": 0, "magnetic_order": "none"}, "notes_on_the_results": {"notes": ["Charges from +3 to −1 were calculated, in a supercell of 88 atoms whose images lie 10.5 Å apart. There, at one mean-value k-point, away from Γ, VASP relaxed 20 defect structures with PBEsol, and then, with r²SCAN, the best at each charge that the defect held. A relaxation stops, often at its first step in the second functional, once it is predicted to gain under 4 meV more in the first or 8 meV in the second, and that gain is counted. One that runs out of steps may have up to 50 meV left. The size correction (after Kumagai and Oba) uses a static permittivity of 12 to 21 by axis. Of three sites it is on the one that is lowest at a charge of −1, by 0.30 and 1.26 eV in PBEsol. Its other charges were started only there, and on another site its levels may differ.", "VASP then ran HSE06 on five of the defect's structures and on the perfect cell, with the atoms held. Those are the states that were stable in r²SCAN or might become so, and the hybrid hasn't tested any other charge. The valence-band top is the perfect cell's highest level, moved by r²SCAN's step from its k-point to the true top, and the gap of 3.8 eV is HSE06's by our DFT code. These values leave out spin–orbit coupling, which hardly changes the ground state's gap.", "The study in r²SCAN has these doubts. The closed shell at a charge of +1 came out unstable beside a stable open one, from whose structure it wasn't started. So a lower form or spin of it may have been missed, and its energy and levels aren't settled. The hybrid ran only on its structures, so a level beside a charge of +1 isn't settled here either.", "As the Fermi level rises through the gap, the defect's charge seems to go from +3 to +2, then 0, then −1. (+3/+2) lies 0.35 eV above the valence-band top and 3.43 eV below the conduction-band bottom. (+2/0) isn't settled, and came out 1.25 eV above the valence-band top and 2.53 eV below the conduction-band bottom. It takes more than one electron at once (negative U), and there the charge +1 lies 0.68 eV higher. (0/−1) lies 1.73 eV above the valence-band top and 2.05 eV below the conduction-band bottom.", "Counting from the valence-band top, the study from r²SCAN's energies, in the same gap, has (+3/+2) at 0.51 eV; (+2/0) at 1.11 eV; (0/−1) at 1.78 eV. Not all of that study's levels are settled.", "At a charge of −1, it has 2 Sb at 1.97 Å and 2 Ca at 2.61 Å, where O had 2 Sb at 1.97 Å and 2 Ca at 2.80 Å. At a charge of 0, with one unpaired electron and 81% of the atoms' spin on one N, it has 2 Sb at 2.05 Å and 1 Ca at 2.86 Å, where O had 2 Sb at 1.97 Å and 1 Ca at 2.80 Å. At a charge of +2, with one unpaired electron and 91% of the atoms' spin on one N and one O, it has 1 O at 1.30 Å and 2 Sb at 2.07 to 2.12 Å, where O had 2 Sb at 1.97 Å, and one O atom has moved 2.4 Å off its site. At a charge of +3, it has 1 O at 1.24 Å and 1 Sb at 2.13 Å, where O had 2 Sb at 1.97 Å (of which 1 Sb is now 2.18 Å away), and one O atom has moved 2.5 Å off its site.", "At a charge of +3, HSE06 leaves a force of 1.4 eV/Å, net of any in the perfect cell, on an atom, so that state might gain up to some tenths of an eV by relaxing.", "In the study in r²SCAN, the last hole at a charge of +3 is bound hardly more deeply, if at all, than one that traps itself in the perfect crystal, which gains 0.66 eV with its self-interaction avoided. So it may belong or pass to the host, and that charge may not be stable. HSE06 often makes so wide a gap too narrow, by a few tenths of an eV or, in the widest, by over 2 eV, so levels may lie further from one edge or both than is given, and one just inside the true gap may be missed.", "The remaining notes are on the crystal's structure and ground state.", "Only estimates put some other structures of this formula higher, so one may still be lower. They rest partly on a stored DFT result in our DFT code's r²SCAN+rVV10, shifted by a fit to the scale of our DFT code's r²SCAN, and partly on structures that a learned potential relaxed, and DFT didn't."]}, "run_times": {"this_property": ["Our DFT code, r²SCAN single point (22 atoms, 45 k-points): 6 s on 4 vCPUs (Intel Xeon 6975P-C).", "Our DFT code, HSE06 single point with band energies (22 atoms, 45 k-points, bands at 2 k-points): 1.9 min on 16 vCPUs (AMD EPYC).", "Our DFT code, r²SCAN single point with band energies (22 atoms, 4×4×4 k-mesh, bands at 4 k-points): 14 s on 4 vCPUs (Intel Xeon 6975P-C).", "Our DFT code, r²SCAN DFPT Γ-point phonons, permittivity and Born charges with their ground state (22 atoms, 45 k-points, further k-points of its own for the field's response): 55 s on 16 vCPUs (AMD EPYC).", "pydefect, finite-size charge corrections, 25 runs: 2 to 3 s each on 4 vCPUs, summing to 59 s.", "Its runs, timed or not, include those on the perfect crystal, and the semilocal search for the defect's structures."]}}